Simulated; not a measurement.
{"formula": "CaAu2SnSe4", "space_group": "I222", "property": "piezoelectric response", "method": {"name": "r²SCAN+rVV10, from the Berry phases and stresses of strained cells, the Born charges and the vibrations at Γ, at 0 K, with the response to a field in r²SCAN", "program": "dft", "known_error": "In our tests of r²SCAN on three crystals like wurtzite, d₃₃ was 2 to 20% from the measured one, and a soft crystal's coefficients, or those whose electrons' and atoms' parts largely cancel, can be much further off."}, "notes": ["The coefficients are the independent ones of one domain, in Voigt's notation, with x along a and y in the plane of a and b. e is for a held strain, and d for a free crystal. Both change sign in the inverted crystal.", "The values leave out spin–orbit coupling.", "The remaining notes are on the crystal's structure and ground state.", "The gap in r²SCAN+rVV10 is typically 20 to 30% too narrow, by our tests."], "structure": {"cell": {"a": 6.697, "b": 7.294, "c": 8.876}, "sites": [["Ca", "2a", 0, 0, 0], ["Au", "4h", 0.5, 0.2853, 0], ["Sn", "2d", 0, 0.5, 0], ["Se", "8k", 0.2111, 0.288, 0.8337]], "relaxed_in": "r²SCAN+rVV10", "starting_structure": "a calculated one from the Alexandria database"}, "values": {"largest_longitudinal_e_C_per_m2": null, "largest_longitudinal_d_pC_per_N": null, "largest_shear_d_pC_per_N": null, "size_of_hydrostatic_d_pC_per_N": null, "largest_longitudinal_g_mV_m_per_N": null, "largest_thickness_coupling_k2_percent": null, "largest_shear_thickness_coupling_k2_percent": null, "largest_clamped_film_e31f_C_per_m2": null, "largest_harvesting_figure_GPa": null, "e_C_per_m2": null, "d_pC_per_N": null}, "ground_state": {"method": "r²SCAN+rVV10", "program": "dft", "energy_above_hull_meV_per_atom": 93, "magnetic_order": "none"}, "notes_on_the_results": {"notes": ["No reliable coefficients were found. With the atoms free, the lowest eigenvalue of the elastic constants, which counts a shear's constant twice, is −8.6 GPa, and still −1.2 GPa with the vibrations and strains stiffened by their likely error, so in this method the structure is mechanically unstable. The lowest eigenvalue belongs to the strain ε₆, with x along a and y in the plane of a and b. What the strained cells gave in r²SCAN+rVV10 follows. Those numbers are for a cell that is held in this shape, and don't count as results. Elastic constants, with the atoms free and no field: C₁₁ = 61.4, C₁₂ = 11.5, C₁₃ = 27.8, C₂₂ = 50.3, C₂₃ = 15.2, C₃₃ = 29.2, C₄₄ = 0.4, C₅₅ = 17.8 and C₆₆ = −4.3 GPa. Piezoelectric stress coefficients, with x along a and y in the plane of a and b: e₁₄ = −0.58, e₂₅ = −0.04 and e₃₆ = −1.01 C/m²."]}, "run_times": {"this_property": ["r²SCAN+rVV10 finite-difference Γ-point phonons with their ground state (8 atoms, 5×5×5 k-mesh): 2.2 min on 16 vCPUs (Intel Xeon).", "r²SCAN DFPT permittivity and Born charges with their ground state (8 atoms, 5×5×5 k-mesh, further k-points of its own for the field's response): 27 s on 16 vCPUs (Intel Xeon).", "r²SCAN+rVV10 single point with Berry-phase polarisation, 7 runs (8 atoms, 5×5×5 k-mesh): 22 to 31 s each on 4 vCPUs (Intel Xeon), summing to 3.2 min.", "Together these used 56 vCPU-minutes."]}}